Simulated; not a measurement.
{"formula": "Ba2CdWO6", "space_group": "C2/m", "property": "relaxed structure and formation energy", "method": {"name": "r²SCAN", "program": "dft", "known_error": "On oxides and halides in our tests, it missed measured formation enthalpies by 0.07 eV per atom and volumes by 1% on average."}, "notes": ["A learned potential took the relaxation's first steps, and DFT finished it. No distortion of lower symmetry was looked for, except any that an order of spins or orbitals brings, so the crystal may be unstable against one.", "The values with spin–orbit coupling rest on a further run, with no atom moved. All the others leave it out.", "The hull is built from a list of measured and predicted phases of these elements, in the same method. Most of those were relaxed by a learned potential and then loosely by DFT, which in a few left the potential's cell as it was.", "In our tests the cohesive energies of 22 transition metals missed by 0.4 eV per atom on average, and a compound carries its elements' errors in proportion.", "A label such as O1 counts that element's sites, in the structure's order.", "The formation energy is relative to bcc Ba, hcp Cd, bcc W and O₂ molecules.", "In a wide-gap oxide of Ti, V, Nb, Ta, Mo or W, the gap in r²SCAN is typically 0 to 15% below the measured edge of absorption, by our tests.", "With spin–orbit coupling a gap in r²SCAN is usually too narrow, so it needn't be nearer the real one than the gap without."], "structure": {"cell": {"a": 10.231, "b": 5.904, "c": 5.933, "beta": 125.37}, "sites": [["Ba", "4i", 0.25, 0, 0.7492], ["Cd", "2a", 0, 0, 0], ["W", "2d", 0, 0.5, 0.5], ["O", "4i", 0.2711, 0, 0.2352], ["O", "8j", 0.0184, 0.2701, 0.2903]], "relaxed_in": "r²SCAN", "before_relaxation": {"source": "a calculated one, made by putting other elements into a structure from the Materials Project or the Crystallography Open Database and relaxing it with the learned potential PET-OMat", "space_group": "C2/m", "cell": {"a": 10.383, "b": 5.993, "c": 6.023, "beta": 125.35}, "sites": [["Ba", "4i", 0.2502, 0, 0.7485], ["Cd", "2a", 0, 0, 0], ["W", "2d", 0, 0.5, 0.5], ["O", "4i", 0.2712, 0, 0.2268], ["O", "8j", 0.0234, 0.2696, 0.2955]]}}, "values": {"formation_energy_eV_per_atom": -2.643, "energy_above_hull_meV_per_atom": 0, "cohesive_energy_eV_per_atom": 5.66, "band_gap_eV": 3.57, "gap_is_direct": false, "least_direct_gap_eV": 3.74, "density_g_per_cm3": 7.58, "volume_Å3_per_atom": 14.61, "magnetic_order": "none", "formation_energy_with_spin_orbit_eV_per_atom": -2.637, "band_gap_with_spin_orbit_eV": 3.47, "least_direct_gap_with_spin_orbit_eV": 3.62, "dimensions_of_bonding": 3, "is_polar": false, "nearest_neighbours_Å": {"W–O": 1.92, "Cd–O": 2.27, "Ba–O": 2.76}, "neighbours": {"Ba": "12 O at 2.76 to 3.18 Å [BaO₁₂ cuboctahedron]", "Cd": "6 O at 2.27 Å [CdO₆ octahedron]", "W": "6 O at 1.92 Å [WO₆ octahedron]", "O1": "1 W at 1.92 Å, 1 Cd at 2.27 Å (W–O–Cd 168°) and 4 Ba (1 at 2.76, 2 at 2.97 and 1 at 3.18 Å)", "O2": "1 W at 1.92 Å, 1 Cd at 2.27 Å (W–O–Cd 172°) and 4 Ba at 2.85 to 3.08 Å"}, "shortest_distances_of_other_pairs_Å": {"Ba–W": 3.61, "Ba–Cd": 3.61}, "lowest_mixture_of_other_formulas": [{"formula": "Ba2WO5", "space_group": "Pnma", "share_of_atoms": 0.8, "formation_energy_eV_per_atom": -2.951, "structure_is_from": "the Materials Project"}, {"formula": "CdO", "space_group": "Fm-3m", "share_of_atoms": 0.2, "formation_energy_eV_per_atom": -1.257, "structure_is_from": "the Materials Project"}], "energy_above_that_mixture_meV_per_atom": -31}, "notes_on_the_results": {"notes": ["Another structure of this formula, one from Alexandria in space group I4/m, is level with the crystal, and has nearly the same volume.", "No moments survive from a start with parallel spins.", "The band gap is indirect, from a point near k = (0.67, 0, −0.48) to the zone-boundary point k = (1, 0, 0). The least direct gap lies at the zone-boundary point k = (1, 0, 0). Here k is in the reciprocal axes of the conventional cell."]}, "run_times": {"relaxation_and_ground_state": ["r²SCAN single point, 3 runs (10 atoms): from 6 s (48 k-points) to 31 s (300 k-points) on 4 vCPUs (Intel Xeon), summing to 66 s.", "r²SCAN relaxation (10 atoms, 4×4×4 k-mesh, 7 steps): 35 s on 4 vCPUs (Intel Xeon).", "r²SCAN single point with band energies, 3 runs (10 atoms, 4×4×4 k-mesh): from 4 s (bands at 15 k-points) to 14 s (bands at 135 k-points) on 4 vCPUs, summing to 30 s.", "r²SCAN+SOC single point with band energies, 2 runs (10 atoms, 48 k-points): 22 s (bands at 11 k-points) and 2.2 min (with a search for the band edges) on 16 vCPUs (AMD EPYC).", "Together these used 50 vCPU-minutes."]}}